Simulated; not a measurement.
{"formula": "NaAgNpBr6", "space_group": "P-31c", "property": "electric field gradients and quadrupole couplings", "method": {"name": "r²SCAN+U (U = 1 eV on Np)", "program": "dft", "known_error": "In our tests on 74 crystals, none a known magnet or with a U, 83 quadrupole couplings lay typically 10% from the measured ones, but small ones can be far off, and in four salts with nearly degenerate d orbitals Fe's Mössbauer splittings were mostly 1.6 to 3 times too large."}, "notes": ["The gradients are for atoms at rest. Vzz is the tensor's principal value of largest size. A coupling is the size of eQVzz/h, for the isotope's tabulated quadrupole moment Q (Stone, IAEA, INDC(NDS)-0833, 2021).", "Spin–orbit coupling is left out, which can move the gradients at and beside Np. In our tests it moved some heavy elements' by next to nothing, and Bi's in Bi₂Se₃ by over half.", "The gradients are those of the magnetic state, whose order, uneven filling of the orbitals or slight distortion can give a site a gradient or an asymmetry that the structure's symmetry forbids. Where it makes a site's atoms differ, the largest is given. An NQR line leaves out the hyperfine field of that order, which would split it.", "The remaining notes are on the crystal's structure and ground state.", "The ground state's moments on neptunium are the spins alone, without the orbital moments that spin–orbit coupling brings. The real moments on neptunium, and their order, may be quite different, or they may vanish.", "r²SCAN+U can choose the wrong magnetic order, or give one to a crystal that really has none."], "caution": "The crystal's structure or ground state is in some doubt; see the notes after the results.", "structure": {"cell": {"a": 7.162, "c": 12.712}, "sites": [["Na", "2c", "1/3", "2/3", 0.25], ["Ag", "2b", 0, 0, 0], ["Np", "2d", "2/3", "1/3", 0.25], ["Br", "12i", 0.018, 0.347, 0.6242]], "relaxed_in": "r²SCAN+U (U = 1 eV on Np)", "starting_structure": "a calculated one from the Alexandria database"}, "values": {"sites": {"Na": {"Vzz_1e21_V_per_m2": 0.083, "asymmetry": 0.0, "isotope": "23Na", "quadrupole_coupling_size_MHz": 0.208, "highest_NQR_line_MHz": 0.104}, "Ag": {"Vzz_1e21_V_per_m2": -0.101, "asymmetry": 0.0}, "Np": {"Vzz_1e21_V_per_m2": null}, "Br": {"Vzz_1e21_V_per_m2": 15.0, "asymmetry": 0.7, "Vzz_axis": "at 21° to its shortest bond (to Np)", "isotope": "79Br", "quadrupole_coupling_size_MHz": 112, "highest_NQR_line_MHz": 60.5}}}, "ground_state": {"method": "r²SCAN+U", "program": "dft", "energy_above_hull_meV_per_atom": 2, "magnetic_order": "antiferromagnetic", "kind_of_order_is_decided_in_this_method": false}, "notes_on_the_results": {"notes": ["In 10²¹ V/m², Vzz comes out as −0.19 (asymmetry 0.00) at Np. That isn't given as a value, since the f shell may be partly filled, and this calculation can't be relied on for which of its orbitals are filled.", "By Löwdin's projections, Br's p orbital along the axis of Vzz holds 1.70 electrons, and the two across it 1.85 each on average. These counts move charge from anions to cations, so they compare only between sites with like neighbours, and to about 0.03 electron. In our tests an imbalance of under 0.2 electron followed the gradient poorly.", "The remaining notes are on the crystal's structure and ground state.", "The magnetic order is undecided, since the lowest states are too close to rank with confidence. The spins lie 7.2 Å or more apart and hardly couple, so they would be paramagnetic at all but the lowest temperatures.", "The gap depends on the order: in r²SCAN+U and on the same k-points, another state, with a net moment of 3.0 μB per formula unit, has a gap that is 0.09 eV narrower.", "The electrons with a U may settle in several states, and this is the lowest that a search found in this cell."]}, "run_times": {"this_property": ["r²SCAN+U single point with electric field gradients (18 atoms, 75 k-points, spin-polarised): 48 s on 16 vCPUs (Intel Xeon).", "r²SCAN+U single point (18 atoms, 75 k-points, spin-polarised): 62 s on 16 vCPUs (Intel Xeon).", "Together these used 29 vCPU-minutes."]}}